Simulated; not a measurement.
{"formula": "MnTaO3F", "space_group": "P-1", "property": "band gap", "method": {"name": "HSE06, without phonons or spin–orbit coupling, but for the values that name the coupling", "program": "dft", "known_error": "In our tests on 44 magnetic insulators of 3d metals, HSE06 missed the measured gap, mostly an edge of absorption, by 0.7 eV on average, and was usually too wide."}, "notes": ["Whether the gap is direct is judged in the zone of the magnetic cell, which is twice as large as the crystal's primitive cell and folds its bands.", "Excitations within a partly filled d shell can absorb light far below this gap.", "That is with the moments along c, and is only an estimate, since a magnet's band edges may be other states in the two methods.", "The remaining notes are on the crystal's structure and ground state.", "r²SCAN+U can choose the wrong magnetic order, or give one to a crystal that really has none."], "values": {"band_gap_eV": 4.35, "gap_type": "indirect", "least_direct_gap_eV": 4.41, "band_gap_with_spin_orbit_eV": 4.34, "sizes_of_the_largest_moments_within_atomic_spheres_μB": {"Mn": 4.11}}, "structure": {"cell": {"a": 3.722, "b": 6.509, "c": 6.86, "alpha": 68.96, "beta": 89.99, "gamma": 90.02}, "sites": [["Mn", "2i", 0.2467, 0.3648, 0.2012], ["Ta", "2i", 0.2505, 0.1624, 0.7851], ["O", "2i", 0.2508, 0.4021, 0.8818], ["O", "2i", 0.2496, 0.9231, 0.1381], ["O", "2i", 0.2504, 0.2995, 0.509], ["F", "2i", 0.2506, 0.849, 0.7606]], "relaxed_in": "r²SCAN+U (U = 1.7 eV on Mn)", "starting_structure": "a calculated one from the Open Quantum Materials Database"}, "ground_state": {"method": "r²SCAN+U", "program": "dft", "energy_above_hull_meV_per_atom": 44, "band_gap_eV": 3.33, "band_gap_with_spin_orbit_eV": 3.32, "magnetic_order": "antiferromagnetic"}, "notes_on_the_results": {"notes": ["The gap with spin–orbit coupling is HSE06's, less the 0.01 eV that the coupling takes from the gap in r²SCAN+U on this structure.", "The remaining notes are on the crystal's structure and ground state.", "The crystal's structure is within 0.1 Å of space group P2_1/m."]}, "run_times": {"this_property": ["HSE06 single point with band energies (24 atoms, 3×3×3 k-mesh, bands at 10 k-points, spin-polarised): 83 s on 16 vCPUs (AMD EPYC)."]}}